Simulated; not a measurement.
{"formula": "Ag3NbS4", "space_group": "P-43m", "property": "phonon spectrum", "method": {"name": "harmonic phonons by finite displacements in r²SCAN+rVV10", "program": "Our DFT code for the forces and phonopy 4.13 for the interpolation, with our own scripts for the force constants and sums", "known_error": "In our tests of r²SCAN on insulators without moments, the highest optical frequency at Γ, without any longitudinal shift, was typically 1.3% from the measured one (91 crystals) and the entropy at 298 K 1.2% (62), with nine in ten within about 6 and 4%, but one soft polar mode was 30% too low."}, "notes": ["The force constants are from frozen waves at 5 distinct wavevectors, on a superlattice that is at least 16 Å across.", "The LO–TO splitting is from Born charges and ε∞ found by perturbation theory in our DFT code with r²SCAN.", "The optical frequencies at Γ are without the shift of the longitudinal modes.", "The sums over the modes are given whether or not the crystal survives to each temperature, and leave out anharmonicity and thermal expansion.", "An instability between the calculated wavevectors could be missed, as could a weak one to a uniform strain.", "The Debye temperature is that of a Debye spectrum with the same mean frequency, and can lie far from the usual one, which rests on the sound waves.", "The dispersion's lines are in the reciprocal axes of the conventional cell, and run from Γ up to the wave that doubles the primitive cell. A point with * is interpolated, which is least sure for the lowest branches, and can make a real mode imaginary. At ζ = 0 the longitudinal modes have their shift for that direction.", "The remaining notes are on the crystal's structure and ground state.", "r²SCAN+rVV10 puts Cu's and Ag's filled d levels too high, so such a compound's gap is typically 0.6 to 1.1 eV too narrow, and can close."], "caution": "Some of these results are doubtful; see the notes after them.", "values": {"has_imaginary_modes": null, "highest_frequency_cm-1": 397, "optical_frequencies_at_gamma_cm-1": [40, 40, 40, 100, 100, 100, 141, 141, 141, 226, 226, 226, 262, 262, 262, 274, 274, 383, 386, 386, 386], "highest_longitudinal_frequency_at_gamma_cm-1": 397, "frequencies_at_zone_boundary_cm-1": {"M": [11, 38, 40, 40, 64, 64, 99, 102, 121, 138, 138, 145, 209, 224, 224, 267, 268, 270, 270, 272, 383, 389, 393, 393], "R": [17, 17, 17, 67, 67, 67, 98, 98, 130, 142, 142, 142, 215, 215, 215, 264, 264, 275, 275, 275, 383, 396, 396, 396], "X": [22, 22, 39, 39, 44, 64, 101, 101, 111, 136, 142, 142, 218, 218, 231, 265, 268, 268, 270, 271, 383, 385, 385, 395]}, "dispersion_cm-1": {"(ζ, 0, 0)": {"ζ = 0": [0, 0, 0, 40, 40, 40, 100, 100, 100, 141, 141, 142, 226, 226, 226, 262, 262, 263, 274, 274, 383, 386, 386, 397], "ζ = 1/8*": [8, 8, 25, 40, 40, 41, 100, 100, 101, 141, 142, 142, 224, 224, 226, 263, 263, 263, 274, 274, 383, 386, 386, 397], "ζ = 1/4*": [16, 16, 40, 40, 42, 46, 100, 100, 104, 140, 142, 142, 222, 222, 228, 264, 265, 265, 273, 273, 383, 386, 386, 397], "ζ = 3/8*": [20, 20, 39, 39, 44, 60, 101, 101, 109, 137, 142, 142, 219, 219, 230, 264, 267, 267, 271, 272, 383, 386, 386, 396], "ζ = 1/2": [22, 22, 39, 39, 44, 64, 101, 101, 111, 136, 142, 142, 218, 218, 231, 265, 268, 268, 270, 271, 383, 385, 385, 395]}, "(ζ, ζ, 0)": {"ζ = 0": [0, 0, 0, 40, 40, 40, 100, 100, 100, 141, 141, 142, 226, 226, 226, 262, 262, 263, 274, 274, 383, 386, 386, 397], "ζ = 1/8*": [12, 22, 29, 40, 40, 42, 101, 101, 102, 141, 142, 142, 223, 225, 225, 264, 264, 264, 273, 274, 383, 386, 386, 397], "ζ = 1/4*": [23, 31, 39, 43, 47, 52, 101, 101, 108, 139, 141, 143, 218, 224, 224, 266, 266, 268, 271, 271, 383, 387, 388, 395], "ζ = 3/8*": [21, 32, 40, 43, 59, 62, 100, 102, 116, 138, 140, 144, 212, 224, 224, 267, 268, 270, 270, 271, 383, 388, 392, 394], "ζ = 1/2": [11, 38, 40, 40, 64, 64, 99, 102, 121, 138, 138, 145, 209, 224, 224, 267, 268, 270, 270, 272, 383, 389, 393, 393]}, "(ζ, ζ, ζ)": {"ζ = 0": [0, 0, 0, 40, 40, 40, 100, 100, 100, 141, 141, 142, 226, 226, 226, 262, 262, 263, 274, 274, 383, 386, 386, 397], "ζ = 1/8*": [23, 23, 33, 39, 42, 42, 101, 101, 103, 141, 141, 143, 224, 224, 224, 264, 264, 265, 273, 273, 383, 386, 386, 397], "ζ = 1/4": [32, 32, 33, 51, 51, 55, 101, 101, 112, 140, 140, 143, 220, 220, 220, 267, 267, 269, 271, 271, 383, 389, 389, 396], "ζ = 3/8*": [24, 24, 24, 62, 62, 64, 100, 100, 124, 142, 142, 143, 216, 216, 216, 265, 265, 273, 274, 274, 383, 393, 393, 396], "ζ = 1/2": [17, 17, 17, 67, 67, 67, 98, 98, 130, 142, 142, 142, 215, 215, 215, 264, 264, 275, 275, 275, 383, 396, 396, 396]}}, "density_of_states": {"bin_width_cm-1": 20, "percent_of_modes": [1, 12, 8, 4, 1, 10, 5, 9, 0, 0, 6, 7, 0, 21, 0, 0, 0, 0, 0, 17]}, "mean_frequency_cm-1": 189, "mean_frequency_by_element_cm-1": {"Ag": 84, "Nb": 220, "S": 261}, "debye_temperature_of_the_mean_frequency_K": 363, "widest_gap_cm-1": 108, "branch_groups": [{"branches": 6, "range_cm-1": [0, 67], "kinetic_energy_percent": {"Ag": 81, "S": 14}}, {"branches": 3, "range_cm-1": [98, 130], "kinetic_energy_percent": {"Ag": 87}}, {"branches": 3, "range_cm-1": [136, 145], "kinetic_energy_percent": {"Nb": 43, "Ag": 31, "S": 26}}, {"branches": 3, "range_cm-1": [209, 231], "kinetic_energy_percent": {"S": 88, "Ag": 11}}, {"branches": 5, "range_cm-1": [262, 275], "kinetic_energy_percent": {"S": 93}}, {"branches": 4, "range_cm-1": [383, 397], "kinetic_energy_percent": {"S": 73, "Nb": 26}}], "zero_point_energy_meV_per_atom": 35.2, "vibrational_free_energy_meV_per_atom": {"50 K": 34, "100 K": 28, "200 K": 6, "298 K": -26, "600 K": -167, "1000 K": -412}, "vibrational_entropy_J_per_K_mol_atoms": {"50 K": 7.0, "100 K": 14.8, "200 K": 27.1, "298 K": 35.8, "600 K": 52.4, "1000 K": 64.9}, "isochoric_heat_capacity_J_per_K_mol_atoms": {"50 K": 8.3, "100 K": 14.5, "200 K": 20.6, "298 K": 22.8, "600 K": 24.4, "1000 K": 24.7}, "isochoric_specific_heat_at_298_K_J_per_g_K": 0.334, "mean_on_site_force_constant_N_per_m": {"Ag": 68, "Nb": 360, "S": 146}, "rms_displacement_along_one_axis_at_298_K_Å": null, "rms_displacement_along_one_axis_at_0_K_Å": null}, "structure": {"cell": {"a": 5.988}, "sites": [["Ag", "3c", 0, 0.5, 0.5], ["Nb", "1b", 0.5, 0.5, 0.5], ["S", "4e", 0.2741, 0.2741, 0.2741]], "relaxed_in": "r²SCAN+rVV10", "starting_structure": "a calculated one, made by putting other elements into a structure from the Materials Project or the Crystallography Open Database and relaxing it with the learned potential PET-OMat"}, "ground_state": {"method": "r²SCAN+rVV10", "program": "our DFT code", "energy_above_hull_meV_per_atom": 41, "magnetic_order": "none"}, "repeats": [{"of": "harmonic phonons", "report": ["Where the record gives no value, any figure that this repeat has for it isn't a value either.", "VASP repeated the harmonic phonons with r²SCAN+rVV10, on our DFT code's structure, at all its wavevectors. The Born charges and ε∞ are our DFT code's.", "Stability of the harmonic phonons in r²SCAN+rVV10: no mode is imaginary at the wavevectors that were calculated, and the interpolation finds none between them, though it can miss a weak instability to a uniform strain.", "At Γ the optical modes are at 40 (×3), 100 (×3), 141 (×3), 225 (×3), 262 (×3), 274 (×2), 382 and 385 (×3) cm⁻¹. That is without the field of a longitudinal wave, with which the highest is 396 cm⁻¹. No mode elsewhere is higher.", "On the zone's boundary, where a wave doubles the cell, the lowest mode at each point is 11 cm⁻¹ at M, 17 cm⁻¹ at R and 21 cm⁻¹ at X. The softest has 85% of its kinetic energy on Ag and 15% on S. Ag moves furthest.", "Branches, with each element's share of their kinetic energy: 6 from 0 to 67 cm⁻¹ (81% Ag, 14% S); 3 from 98 to 130 cm⁻¹ (86% Ag); 3 from 136 to 145 cm⁻¹ (43% Nb, 31% Ag, 26% S); 3 from 209 to 231 cm⁻¹ (88% S, 11% Ag); 5 from 262 to 275 cm⁻¹ (93% S); 4 from 382 to 396 cm⁻¹ (73% S, 26% Nb). The widest gap between them spans 107 cm⁻¹. The lowest gap runs from 67 to 98 cm⁻¹, and the frequency of its upper edge is 1.48 times that of its lower edge.", "The mean frequency is 189 cm⁻¹. By element it is 84 for Ag, 220 for Nb and 260 for S. At 298 K the root-mean-square displacement along one axis is 0.185 Å for Ag, 0.104 Å for Nb and 0.142 Å for S. No displacement here counts as a value, and each may be far off, since they rest on a mode that is too near zero beside the calculation's noise.", "The zero-point energy is 35.2 meV per atom, and the vibrational free energy, with it, is −26 meV per atom at 298 K, −167 at 600 K and −412 at 1000 K. At 298 K the entropy is 35.8 and the heat capacity at constant volume 22.8 J/(K·mol of atoms), which is 91% of 3R. These leave out anharmonicity and thermal expansion.", "For this check both codes moved the atoms by about 0.025 Å, and not the first run's 0.003, so our test by energy that the electrons kept their state is looser. VASP's energy at rest isn't tested, since the codes' energies can't be compared.", "VASP repeated the forces on our DFT code's structure."], "run_times": {"this_calculation": ["Our DFT code, r²SCAN+rVV10 single point, 21 runs: from 9 s (8 atoms, 128 k-points) to 40 s (32 atoms, 32 k-points) on 16 vCPUs, summing to 6.6 min.", "phonopy, phonon spectrum and thermal properties from given force constants (8 atoms): 2 s on 4 vCPUs (AMD EPYC)."]}}], "notes_on_the_results": {"notes": ["The zone's boundary is listed only where a wave doubles the cell. The softest mode there has 85% of its kinetic energy on Ag and 15% on S. Ag moves furthest.", "A mode at Γ or on the zone's boundary is too soft, beside the calculation's noise, to be sure of its frequency or that it's real, so the displacements are unsettled and may be far off, and the sums at 50 to 200 K are less sure than the rest."]}, "run_times": {"this_property": ["Our DFT code, r²SCAN+rVV10 single point (8 atoms, 128 k-points): 14 s on 4 vCPUs (AMD EPYC).", "Our DFT code, r²SCAN+rVV10 single point, 21 runs: from 8 s (8 atoms, 128 k-points) to 41 s (32 atoms, 32 k-points) on 16 vCPUs (AMD EPYC), summing to 7.4 min.", "Our DFT code, r²SCAN DFPT permittivity and Born charges with their ground state (8 atoms, 5×5×5 k-mesh, further k-points of its own for the field's response): 23 s on 4 vCPUs (AMD EPYC).", "phonopy, phonon spectrum and thermal properties from given force constants (8 atoms): 2 s on 4 vCPUs (AMD EPYC).", "phonopy, phonon density of states from given force constants (8 atoms): 2 s on 4 vCPUs (AMD EPYC).", "phonopy, phonon dispersion from given force constants (8 atoms): 2 s on 4 vCPUs (AMD EPYC).", "Together these used 2.0 vCPU-hours."]}}